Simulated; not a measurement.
{"formula": "Cu2HfIn", "space_group": "Fm-3m", "property": "surface energy and work function", "of": {"face": "(1 0 0)", "termination": "half a plane of Cu, with HfIn at 1.59 Å beneath it as cut"}, "method": {"name": "r²SCAN on a slab", "program": "dft", "known_error": "In our r²SCAN tests, work functions were 0.2 eV too low on average and up to 0.7 (37 faces of 16 crystals), and five elements' mean surface energies within 21% of measurement; compounds' are untested."}, "notes": ["The surface stress is rough: in our test on one face of a metal, it went from 0.8 to 1.9 N/m with the mesh and the thickness.", "The cut leaves half of one plane on each side, and a face that ends in a whole plane can have very different values.", "The cut breaks 19.8 Cu–Cu (3.17 Å), 19.8 Cu–Hf (2.75 Å), 19.8 Cu–In (2.75 Å) and 9.9 Hf–In (3.17 Å) bonds per nm², for the two new faces together.", "The slab is bare and stoichiometric. A learned potential (PET-OMat) chose its cut and starting positions, from which r²SCAN relaxed it. A reconstruction may have been missed, and no other thickness was tried.", "The values leave out spin–orbit coupling."], "structure": {"cell": {"a": 6.349}, "sites": [["Cu", "8c", 0.25, 0.25, 0.25], ["Hf", "4a", 0, 0, 0], ["In", "4b", 0.5, 0.5, 0.5]], "relaxed_in": "r²SCAN", "starting_structure": "a calculated one from the Materials Project", "slab": {"atoms": 40, "thickness_A": 15.9, "surface_cell": {"a": 4.49, "b": 8.98, "gamma": 90.0}}}, "values": {"surface_energy_J_per_m2": 1.79, "work_function_eV": 4.41, "tensile_surface_stress_averaged_over_directions_N_per_m": 1.7, "outer_atoms_move_out_from_slab_middle_A": {"Cu": -0.24}}, "ground_state": {"method": "r²SCAN", "program": "dft", "energy_above_hull_meV_per_atom": 0, "magnetic_order": "none"}, "notes_on_the_results": {"notes": ["Another cut of this face gives 1.79 J/m², as the mean of its two sides."]}, "run_times": {"this_property": ["The learned potential PET-OMat, first guess at the structure, which DFT may not use (4 atoms): 7 s on 4 vCPUs (Intel Xeon).", "The learned potential PET-OMat, screening and relaxations of candidate slabs, 3 runs (at most 112 atoms): from 34 s (1 face) to 90 s (8 faces) on 16 vCPUs (AMD EPYC), summing to 2.9 min.", "r²SCAN relaxation in a fixed cell (28 atoms, 54 k-points, cell with vacuum, 4 steps): 2.2 min on 4 vCPUs (Intel Xeon Platinum 8488C).", "r²SCAN relaxation in a fixed cell, 4 runs (cell with vacuum): from 26 s (16 atoms, 81 k-points, 4 steps) to 80 s (40 atoms, 45 k-points, 5 steps) on 16 vCPUs (AMD EPYC), summing to 3.0 min.", "r²SCAN single point, 4 runs: from 33 s (4 atoms, 3,042 k-points) to 1.9 min (4 atoms, 3,549 k-points) on 4 vCPUs, summing to 5.4 min.", "r²SCAN single point, 6 runs: from 21 s (16 atoms, 169 k-points, cell with vacuum) to 70 s (40 atoms, 91 k-points, cell with vacuum) on 16 vCPUs (AMD EPYC), summing to 4.0 min.", "Together these used 3.2 vCPU-hours.", "These runs were for 5 cuts of its faces together."]}}